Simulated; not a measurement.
{"formula": "BaGaTeO6", "space_group": "P-31c", "property": "band gap", "method": {"name": "HSE06, without phonons or spin–orbit coupling", "program": "The DFT code, with its own PAW data", "known_error": "We have no test on such magnets, and in our tests on 44 magnetic insulators of 3d metals HSE06 missed the measured gap by 0.7 eV on average."}, "notes": ["HSE06 with spin–orbit coupling isn't set up here for magnets.", "Spin–orbit coupling, which is left out, may change this gap.", "The remaining notes are on the crystal's structure and ground state.", "Without a U, r²SCAN can turn an insulating oxide or halide with moments into a metal.", "r²SCAN can give a metal moments that are too large, or that the real one lacks, and can choose the wrong order."], "values": {"band_gap_eV": 0.44, "gap_type": null, "least_direct_gap_eV": null, "band_gap_with_spin_orbit_eV": null, "sizes_of_the_largest_moments_within_atomic_spheres_μB": {"O": 0.32}}, "structure": {"cell": {"a": 5.228, "c": 11.429}, "sites": [["Ba", "2b", 0, 0, 0], ["Ga", "2c", "1/3", "2/3", 0.25], ["Te", "2d", "2/3", "1/3", 0.25], ["O", "12i", 0.0078, 0.3928, 0.6543]], "relaxed_in": "r²SCAN", "starting_structure": "a calculated one from the Alexandria database"}, "ground_state": {"method": "r²SCAN", "program": "dft", "energy_above_hull_meV_per_atom": 118, "band_gap_eV": 0.0, "band_gap_with_spin_orbit_eV": 0.0, "magnetic_order": "ferromagnetic", "kind_of_order_is_decided_in_this_method": false}, "notes_on_the_results": {"notes": ["By itself the majority spin has a gap of 5.04 eV, and the minority spin one of 0.44.", "The band edges were sought over the whole zone, but the least direct gap wasn't.", "HSE06's state is the lowest that the DFT code found in a search among other orbitals, spin states and valences, in the ground state's cell and magnetic order.", "It lies 6.5 meV per atom below the state that HSE06 reaches without a search, which has no gap.", "Atoms of O whose moments are alike in size in r²SCAN, at about 0.16 μB, have from 0.05 to 0.32 μB in it.", "Its electrons have less symmetry than the structure, which wasn't relaxed in that state.", "A distortion would probably widen the gap.", "The search can miss a lower state, and doesn't try orders of the charges or orbitals that need a larger cell.", "The gap is from a k-mesh of 75 points, and changes by under 1% on one of 196."]}, "run_times": {"this_property": ["HSE06 single point (18 atoms, 75 k-points, spin-polarised): 58 s on 16 vCPUs (Intel Xeon).", "HSE06 search for a lower state of the electrons (18 atoms, 75 k-points, spin-polarised): 12 min on 16 vCPUs (Intel Xeon).", "HSE06 single point with a search for the band edges (18 atoms, 75 k-points, spin-polarised): 94 s on 16 vCPUs (Intel Xeon).", "HSE06 single point with a search for the band edges, on a denser k-mesh (18 atoms, 196 k-points, spin-polarised): 4.5 min on 16 vCPUs (Intel Xeon).", "Together these used 5.1 vCPU-hours."]}}